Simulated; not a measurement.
{"formula": "Ag6In2Al", "space_group": "C2/c", "property": "orbital make-up of the electronic states", "method": {"name": "r²SCAN, with Löwdin's projections of the states", "program": "our DFT code", "known_error": "In our tests on 61 crystals, our DFT code and VASP agreed within 0.05 eV on a centre and 1 point on a share nine times in ten, but another choice of orbitals often changes a share by 10 to 60% of itself, and typically moves a centre by 0.1 eV, or by 0.3 for an early metal's d and 0.7 for a metal's p."}, "notes": ["Our DFT code projects the states on free atoms' orbitals, made orthogonal by Löwdin's method, and our own script averages over energy, so counts and shares are approximate.", "A shell's centre is the mean energy of the middle 80% of its filled states, over all its element's atoms, and its marks are the means around their 10% and 90% points. Its count includes its share of the bonds, so a formally empty shell has one too.", "Energies are from the Fermi level, and states are counted down to −12 eV, or −17 for In 5s, In 5p and Al 3p. A shell may have gaps between its marks, so its centre is a mean and needn't be a level. Weight in a distant band can pull a mark far out, and the centre too.", "Densities of states are of both spins, and are converged to about 5%, except beside narrow peaks and in dips. Those at the Fermi level are averaged over about 0.1 eV, so beside a steep edge they take in its tail.", "The rest of the states lies in shells that aren't named, such as most elements' outer s, or in no orbital, as between the atoms. Most metals' empty p shells aren't projected on, so their neighbours' counts and shares take in part of that weight.", "These states are calculated without spin–orbit coupling, which would split In 5p."], "values": {"filled_shells": {"Ag 4d": {"electrons_per_atom": 9.8, "centre_eV": -5.36, "lower_mark_eV": -6.4, "upper_mark_eV": -4.2}, "In 5s": {"electrons_per_atom": 1.4, "centre_eV": -5.73, "lower_mark_eV": -8.5, "upper_mark_eV": -1.0}, "In 5p": {"electrons_per_atom": 2.4, "centre_eV": -3.48, "lower_mark_eV": -7.0, "upper_mark_eV": -0.6}, "Al 3p": {"electrons_per_atom": 2.5, "centre_eV": -3.71, "lower_mark_eV": -7.0, "upper_mark_eV": -0.6}}, "states_at_the_fermi_level_per_eV_per_atom": 0.3, "mean_states_per_eV_per_atom_in_ranges_from_the_fermi_level": {"−1.5 to 0 eV": 0.28, "−0.3 to 0 eV": 0.29, "0 to 0.3 eV": 0.28, "0 to 1.5 eV": 0.3}, "shares_at_the_fermi_level_percent": {"In 5p": 30, "Al 3p": 15, "In 5s": 12, "Ag 4d": 12, "the rest": 32}, "states_at_the_fermi_level_per_eV_per_atom_of_its_element": {"Ag 4d": 0.051, "In 5s": 0.16, "In 5p": 0.4, "Al 3p": 0.39}}, "structure": {"cell": {"a": 13.063, "b": 9.936, "c": 5.15, "beta": 97.37}, "sites": [["Ag", "8f", 0.0548, 0.1443, 0.0201], ["Ag", "8f", 0.1075, 0.3821, 0.3236], ["Ag", "8f", 0.2107, 0.3648, 0.8655], ["In", "8f", 0.1668, 0.1153, 0.5698], ["Al", "4e", 0, 0.619, 0.25]], "relaxed_in": "r²SCAN", "starting_structure": "a calculated one from the Alexandria database"}, "ground_state": {"method": "r²SCAN", "program": "our DFT code", "energy_above_hull_meV_per_atom": 66, "magnetic_order": "none"}, "notes_on_the_results": {"notes": ["Within 1.5 eV of the Fermi level the density of states, per eV and atom and averaged over about 0.1 eV, is highest (0.32) at +0.95 eV. Within 1.5 eV of the Fermi level it is lowest (0.27) at the lower end of that range."]}, "run_times": {"this_property": ["Our DFT code, r²SCAN single point with density of states (18 atoms, 175 k-points, 1,053-point k-mesh for the density of states): 3.9 min on 16 vCPUs (Intel Xeon)."]}}